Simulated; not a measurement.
{"formula": "CaAgScS3", "space_group": "P2_1/m", "property": "point defect", "of": {"defect": "Ca on Sc's site"}, "method": {"name": "HSE06 supercell at one k-point, with the atoms held where r²SCAN left them after a search in PBEsol, and corrected for its size", "program": "VASP 6.6.1, with our DFT code for the band gap and the permittivities, and pydefect 0.10.1 for the correction"}, "notes": ["Charges from +1 to −1 were calculated, in a supercell of 48 atoms whose images lie 10.0 Å apart. There, at one mean-value k-point, away from Γ, VASP relaxed ten defect structures with PBEsol, and then, with r²SCAN, the best at each charge that the defect held. A relaxation stops, often at its first step in the second functional, once it is predicted to gain under 4 meV more in the first or 8 meV in the second, and that gain is counted. One that runs out of steps may have up to 50 meV left. The size correction (after Kumagai and Oba) uses a static permittivity of 16 to 30 by axis.", "Only the nearest neighbours are listed, so longer bonds may be left out.", "A shallow level's depth isn't the hybrid's own, since the model takes its mass and permittivity from the study in r²SCAN.", "The remaining notes are on the crystal's structure and ground state.", "r²SCAN puts Cu's and Ag's filled d levels too high, so such a compound's gap is typically 0.6 to 1.1 eV too narrow, and can close."], "caution": "Some of these results are doubtful; see the notes after them.", "structure": {"cell": {"a": 7.275, "b": 3.821, "c": 9.247, "beta": 106.5}, "sites": [["Ag", "2e", 0.112, 0.25, 0.0909], ["Ca", "2e", 0.26, 0.25, 0.7899], ["Sc", "2e", 0.6886, 0.25, 0.6536], ["S", "2e", 0.0659, 0.25, 0.3445], ["S", "2e", 0.567, 0.25, 0.3654], ["S", "2e", 0.6905, 0.25, 0.9583]], "relaxed_in": "r²SCAN", "starting_structure": "a calculated one from the Open Quantum Materials Database"}, "values": {"host_band_gap_eV": 1.56, "stable_charges": [0, -1], "transition_levels": [{"charges": "0/-1", "above_valence_band_eV": 0.02, "below_conduction_band_eV": 1.54, "kind": "shallow acceptor"}]}, "ground_state": {"method": "r²SCAN", "program": "our DFT code", "energy_above_hull_meV_per_atom": 80, "magnetic_order": "none"}, "notes_on_the_results": {"notes": ["VASP then ran HSE06 on two of the defect's structures and on the perfect cell, with the atoms held. Those are the states that were stable in r²SCAN or might become so, and the hybrid hasn't tested any other charge. The valence-band top is the perfect cell's highest level, moved by r²SCAN's step from its k-point to the true top, and the gap of 1.6 eV is HSE06's by our DFT code.", "As the Fermi level rises through the gap, the defect's charge goes from 0 to −1. (0/−1) is shallow: no deeper state of its hole was found, and a hydrogen-like model with a calculated band mass of 0.56 free-electron masses binds it by roughly 0.017 eV. No positive state was found to be stable in the gap.", "Counting from the valence-band top, the study from r²SCAN's energies, in the same gap, has (0/−1) shallow, about 0.017 eV from the valence-band top by a hydrogen-like model.", "At a charge of −1, it has 6 S at 2.68 to 3.02 Å and 2 Ag at 3.09 Å, where Sc had 6 S at 2.56 to 2.81 Å and 2 Ag at 3.06 Å.", "In HSE06 some of the charge is in a band at a charge of 0, so that state is left out.", "These further numbers aren't settled. A state at a charge of 0 isn't counted, since some of the charge is in a band. If it is counted, then by HSE06's own states, at 0 and −1, (0/−1) lies 0.20 eV inside the valence band. The energy of so spread a hole depends on the cell. At its one k-point, the perfect crystal's highest filled level lies 0.44 eV below the valence-band top, and the hole gains up to 0.13 eV by exchange with itself."], "on_the_method": {"known_error": "This sort of defect wasn't checked systematically, but donors' levels deeper than 0.1 eV were 0.3 eV from measured ones on average, and anion vacancies' 0.5 eV."}}, "run_times": {"this_property": ["Our DFT code, r²SCAN single point (12 atoms, 36 k-points): 8 s on 4 vCPUs (AMD EPYC).", "Our DFT code, HSE06 single point with band energies (12 atoms, 70 k-points, bands at 2 k-points): 2.1 min on 16 vCPUs (AMD EPYC).", "Our DFT code, r²SCAN single point with band energies (12 atoms, 80 k-points, bands at 4 k-points): 8 s on 4 vCPUs (AMD EPYC).", "Our DFT code, r²SCAN DFPT Γ-point phonons, permittivity and Born charges with their ground state (12 atoms, 96 k-points, further k-points of its own for the field's response): 1.7 min on 16 vCPUs (AMD EPYC).", "pydefect, finite-size charge corrections, 11 runs: 2 to 3 s each on 4 vCPUs (AMD EPYC), summing to 29 s.", "Its runs, timed or not, include those on the perfect crystal, and the semilocal search for the defect's structures."]}}